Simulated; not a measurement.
{"formula": "BaIn2O4", "space_group": "P2_1/m", "property": "point defect", "of": {"defect": "Ni on In's site", "site": ["In", "2e", 0.8442, 0.25, 0.8883]}, "method": {"name": "r²SCAN supercell at one k-point, searched from several starting structures in PBEsol, relaxed in VASP, given its energies by single points in our DFT code, corrected for its size, and set against HSE06's band edges", "program": "VASP 6.6.1 for the supercells' structures, with our DFT code for their energies, our DFT code for the band edges and the permittivity, and pydefect 0.10.1 for the correction", "known_error": "Twenty-nine levels of Ti to Cu, nearly all in tetrahedral semiconductors, were 0.2 eV from measured ones on average, but both in gaps of over 3.5 eV were 0.8 too high; formation energies were 0.5 eV off for Schottky and Frenkel pairs, nearly all in halides, and a like calculation of neutral oxygen vacancies was 0.8 eV off. All those tests but the oxygen vacancies' had VASP's energies for the supercells, and not our DFT code's. The cells weren't relaxed again in our DFT code, which would usually change the energies only slightly. A capture's relaxation and emission peak are more sensitive to that."}, "notes": ["Where Ni has a partly filled d or f shell, its levels are less sure, since r²SCAN misplaces such a shell.", "The remaining notes are on the crystal's structure and ground state.", "The gap in r²SCAN is typically 20 to 30% too narrow, by our tests."], "caution": "Some of these results are doubtful; see the notes after them.", "values": {"host_band_gap_eV": 3.7, "stable_charges": [1, 0, -1], "transition_levels": [{"charges": "+1/0", "above_valence_band_eV": 1.5, "below_conduction_band_eV": 2.2}, {"charges": "0/-1", "above_valence_band_eV": 2.22, "below_conduction_band_eV": 1.48}], "formation_energy_with_fermi_level_at_valence_band_top_eV": {"+3": -0.58, "+1": -0.91, "0": 0.59, "-1": 2.81}, "formation_energy_with_fermi_level_in_mid_gap_eV": 0.59, "growth_for_these_energies": {"favours_the_defect": "most", "chemical_potentials_from_elements_at_0_K_eV": {"Ni": -0.8, "In": -2.33}, "in_equilibrium_with": ["solid NiO from the Materials Project", "solid BaNiO₃ from the Materials Project"]}, "unpaired_electrons": {"+1": 0, "0": 1, "-1": 2}, "capture_of_a_carrier": {"charge_before": 1, "captures": "electron", "zero_phonon_line_eV": 2.2, "relaxation_energy_eV": 1.08, "mean_phonon_energy_meV": 59, "huang_rhys_factor": 18.3, "classical_barrier_to_nonradiative_capture_eV": 0.29, "emission_peak_if_radiative_eV": 1.13, "emission_width_at_300_K_eV": 0.66}}, "structure": {"cell": {"a": 6.379, "b": 4.352, "c": 8.09, "beta": 101.19}, "sites": [["Ba", "2e", 0.2315, 0.25, 0.4267], ["In", "2e", 0.3457, 0.25, 0.8684], ["In", "2e", 0.8442, 0.25, 0.8883], ["O", "2e", 0.0396, 0.25, 0.6946], ["O", "2e", 0.1454, 0.25, 0.0702], ["O", "2e", 0.5593, 0.25, 0.6895], ["O", "2e", 0.6376, 0.25, 0.0693]], "relaxed_in": "r²SCAN", "starting_structure": "a calculated one from the Open Quantum Materials Database"}, "ground_state": {"method": "r²SCAN", "program": "our DFT code", "energy_above_hull_meV_per_atom": 0, "magnetic_order": "none"}, "notes_on_the_results": {"notes": ["Charges from +3 to −3 were calculated, in a supercell of 70 atoms whose images lie 10.2 Å apart. There, at one mean-value k-point, away from Γ, VASP relaxed 34 defect structures with PBEsol, and then, with r²SCAN, the best at each charge that the defect held. A relaxation stops, often at its first step in the second functional, once it is predicted to gain under 4 meV more in the first or 8 meV in the second, and that gain is counted. One that runs out of steps may have up to 50 meV left. The size correction (after Kumagai and Oba) uses a static permittivity of 10.5 to 13.6 by axis. Of two sites it is on the one that is lowest at a charge of −1, by 1.05 eV in PBEsol. Its other charges were started only there, and on another site its levels may differ.", "Aligned by the mean electrostatic potential, HSE06's valence-band top lies 0.72 eV below r²SCAN's, and its conduction-band bottom 0.21 eV above r²SCAN's, whose gap is 2.78 eV with the supercell's settings. Unless it is said below, a deep level stays put while those edges move, so its depth changes by that edge's shift.", "The formation energies and levels are from single points in our DFT code with r²SCAN, at the same k-point, on the structures that VASP relaxed: the perfect cell's and the defect's at charges of +3, +2, +1, 0, −1 and −3. The elements' energies are our DFT code's too, as the chemical potentials are. The structures, the spins, the orbitals that decide which states count and the relaxation that follows a capture are VASP's. So are r²SCAN's own gap and band edges above.", "At a charge of −1, with two unpaired electrons and 83% of the atoms' spin on one Ni, it has 6 O at 2.05 to 2.17 Å, where In had 6 O at 2.15 to 2.20 Å. At a charge of 0, with one unpaired electron and 75% of the atoms' spin on one Ni, it has 6 O at 1.91 to 2.19 Å, where In had 6 O at 2.15 to 2.20 Å. At a charge of +1, it has 6 O at 1.89 to 1.98 Å, where In had 6 O at 2.15 to 2.20 Å.", "At a charge of +3 it or the atoms near it can rearrange, but the best such structure that was found misses being stable by 0.33 eV where it comes nearest: it has 6 O at 1.85 to 1.93 Å, where In had 6 O at 2.15 to 2.20 Å, and lies 0.3 Å off the site, and one O atom has moved 0.9 Å towards the defect's site, and two O have formed a bond of 1.49 Å.", "At a charge of +1 the defect can capture an electron from the conduction-band bottom, which frees 2.20 eV. The atoms then move, and give 1.08 eV to phonons, so the emission peaks at 1.13 eV. Of that relaxation, 0.31 eV is the correction for the cell's size, mostly for the ions' polarisation beyond it. The motion and its forces are only those within the cell. By the forces that set off that motion, the phonons' mean energy is 59 meV, and so the Huang–Rhys factor is 18. That makes the band 0.59 eV wide at half its height in the cold, and 0.66 eV at 300 K. The two states' parabolas cross 0.29 eV up, which is the classical barrier to capture without light. Any error in HSE06's gap passes into these energies. Stiff modes rule the phonons' mean energy, so the Huang–Rhys factor is a lower bound. This isn't the light of a transition within Ni's own d or f shells, which wasn't calculated. In our tests in GaN, this method's emission peaks were 0.15 to 0.9 eV too low.", "With the Fermi level at the valence-band top, the formation energy is 0.11 eV at a charge of +2 and 13.85 eV at −3. By these runs those charges are never stable, and in a larger cell the defect may not keep them.", "O₂ is taken as no richer than at 1000 K and 1 bar, and all else is at 0 K. With the Fermi level less than 0.91 eV above the valence-band top, or less than 0.89 eV below the conduction-band bottom, its energy is below zero, so it would form until it had pushed the Fermi level back.", "Only the nearest neighbours are listed, so longer bonds may be left out. HSE06 often makes so wide a gap too narrow, by a few tenths of an eV or, in the widest, by over 2 eV, so levels may lie further from one edge or both than is given, and one just inside the true gap may be missed. The edges' error also passes into the formation energies of charged states, and of those with a shallow or localised carrier."]}, "run_times": {"this_property": ["Our DFT code, r²SCAN single point (14 atoms, 48 k-points): 9 s on 4 vCPUs (AMD EPYC).", "Our DFT code, HSE06 single point with band energies (14 atoms, 50 k-points, bands at 1 k-point): 73 s on 16 vCPUs (AMD EPYC).", "Our DFT code, r²SCAN single point with band energies (14 atoms, 80 k-points, bands at 4 k-points): 11 s on 4 vCPUs (AMD EPYC).", "Our DFT code, r²SCAN DFPT Γ-point phonons, permittivity and Born charges with their ground state (14 atoms, 72 k-points, further k-points of its own for the field's response): 38 s on 16 vCPUs (AMD EPYC).", "pydefect, finite-size charge corrections, 40 runs: 2 to 4 s each on 4 vCPUs, summing to 98 s.", "Our DFT code, r²SCAN single point, 7 runs (70 atoms, 1 k-point): from 31 s to 73 s (spin-polarised) on 4 vCPUs (Intel Xeon), summing to 5.8 min.", "Its runs, timed or not, include those on the perfect crystal, and any on an element, but not those behind its hull of competing phases."]}}